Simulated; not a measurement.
{"formula": "MnFe3", "space_group": "Imm2", "property": "optical response and colour of a metal", "method": {"name": "r²SCAN", "program": "dft", "known_error": "In our tests on 21 metals, its reflectance near 633 nm missed the measured one by 4 percentage points in the median, but by 19 to 28 in copper, TiN and AuAl₂, and in an earlier test by 38 in VN."}, "notes": ["The spectrum is that of independent particles, without local fields or spin–orbit coupling. The free electrons' damping isn't calculated, but taken as 0.1 eV. The transitions between bands are smeared by 0.1 eV, and their lifetimes, which would smooth peaks and dips, are left out.", "A reflectance is a flat surface's at normal incidence, and the colour is that of its mirror reflection in daylight. They and ε are means over polarisations. The film is free-standing and has that mean ε, and the sunlight is AM1.5G. The sphere is far smaller than the wavelength, and a value for a range is a mean over photon energy.", "These are the figures of the magnetic order that is given, and can change much with that order. The plasma energy and colour can be far off if the moments are false.", "The lowest plasmon is taken as the first energy at which ε₁ rises through zero with an ε₂ under 2, or under 5 if that zero is sharp. The strongest peak of energy loss can lie far higher. Over 8 eV ε₁ often grazes zero, so the plasmon can be many eV wide, and another zero could have counted. Its energy hasn't been tested against measurement.", "The remaining notes are on the crystal's structure and ground state.", "r²SCAN puts the magnetic metals Cr, Fe and Co too low in energy beside many of their compounds, so one that has been made can seem unstable, most of all where that element is among its competing phases.", "r²SCAN can give a metal moments that are too large, or that the real one lacks, and can choose the wrong order."], "caution": "The crystal's structure or ground state is in some doubt; see the notes after the results.", "structure": {"cell": {"a": 2.493, "b": 8.618, "c": 4.78}, "sites": [["Mn", "2a", 0, 0, 0], ["Fe", "2b", 0, 0.5, -0.0113], ["Fe", "4d", 0, 0.2489, 0.7126]], "relaxed_in": "r²SCAN", "starting_structure": "a calculated one from the Alexandria database"}, "values": {"unscreened_plasma_energy_of_free_electrons_eV": 6.14, "least_unscreened_plasma_energy_over_polarisations_eV": 5.85, "polarisation_of_plasmon_and_onset": "none, as they are those of the mean ε", "lowest_plasmon_eV": 15.12, "interband_onset_eV": null, "reflectance_percent": {"450 nm": 51, "550 nm": 53, "633 nm": 53, "650 nm": 53}, "permittivity_at_633_nm": {"ε1": -1.0, "ε2": 17}, "interband_ε2": {"0.5 eV": 37, "0.75 eV": 19, "1 eV": 19, "1.25 eV": 17, "1.5 eV": 18, "2 eV": 17, "3 eV": 14, "5 eV": 6.3}, "plasmonic_quality_−ε1/ε2_at_633_nm": 0.06, "colour_CIELAB": {"L*": 78, "a*": -1, "b*": 1, "C*": 1}, "sunlight_absorbed_by_an_opaque_piece_percent": 38, "daylight_through_a_10_nm_film_percent": 25, "width_of_hyperbolic_range_eV": 0.0, "absorption_of_a_small_sphere_in_water_um2_per_um3": {"400 to 700 nm": 16, "700 to 1350 nm": 6.7}, "mean_interband_ε2_from_800_to_2500_nm": 20}, "ground_state": {"method": "r²SCAN", "program": "dft", "energy_above_hull_meV_per_atom": 157, "magnetic_order": "ferromagnetic"}, "notes_on_the_results": {"notes": ["The free electrons' plasma energy is 6.14 eV (6.4 along a, 5.9 along b and 6.1 along c). The mean ε₁ first rises through zero at 7.00 eV, but with an ε₂ of 2.8 that is too damped to count as a plasmon. With such a loss a zero counts only if its width is under a fifth of its energy, and this one's width is 1.67 eV. The lowest zero that is sharp, or has little loss, is the plasmon at 15.12 eV.", "Up to 8 eV, the mean ε₂ of the transitions between bands has a local peak of 4.5 at 7.6 eV. It is already over 1 at 0.3 eV, the lowest energy that is looked at, so no onset is given. A clear window, in which it stays under 1 just above the plasmon, is looked for only where the plasmon lies under 5 eV.", "At 633 nm, by axis, ε is 2.0 + 18i along a, −1.3 + 16i along b and −3.8 + 18i along c. Depending on the polarisation, it reflects 50% along a, 52% along b and 56% along c, a contrast of 6 points.", "The absorption of a small sphere of it in water has no strong, clear peak between 0.5 and 5 eV, but rises to 84 μm² per μm³ by 5 eV. The sphere's plasmon needs ε₁ near −3.5 and a small ε₂.", "From 1.79 eV to 2.51 eV, ε₁ is negative for one polarisation and positive for another, and that is the widest of several such stretches. But to count as hyperbolic it has to be larger in size than ε₂ in both, and no such range is 0.05 eV wide. Within that stretch it comes nearest at 1.96 eV, where ε is 2.0 + 18i along a, −1.2 + 16i along b and −3.8 + 18i along c.", "The remaining notes are on the crystal's structure and ground state.", "Another structure of this formula, one from the Materials Project in space group P4/mmm, lies 78 meV per atom below the crystal."]}, "run_times": {"this_property": ["r²SCAN single point with independent-particle optics (4 atoms, 4,096 k-points, 2,048-point k-mesh for the optics, 76 bands, k·p interpolation between the k-points, spin-polarised): 93 s on 16 vCPUs (AMD EPYC)."]}}